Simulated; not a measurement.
{"formula": "Lu(TeO3)F", "space_group": "P2_1/m", "property": "Bader charges", "method": {"name": "r²SCAN, with Bader's analysis of the density", "program": "our DFT code", "known_error": "In our tests on over 100 crystals, our DFT code's and VASP's mean charges of an element differed by 0.01 e in the median, and by about 0.3 e at most, in perchlorates, where our DFT code's match a calculation with all the electrons."}, "notes": ["A Bader charge is not an oxidation state: in a salt it's usually smaller, and in an alloy it also counts how the atoms share the space.", "Our own script averages the atoms' charges, and gives any maximum of the density on a bond between two like atoms of a non-metal or metalloid to those atoms.", "The values leave out spin–orbit coupling.", "The remaining notes are on the crystal's structure and ground state.", "The gap in r²SCAN is typically 20 to 30% too narrow, by our tests."], "values": {"mean_charges_e": {"Lu": 2.32, "Te": 2.34, "O": -1.28, "F": -0.82}, "mean_basin_volumes_Å3": {"Lu": 11.7, "Te": 23.5, "O": 16.2, "F": 17.2}}, "structure": {"cell": {"a": 4.324, "b": 6.961, "c": 6.717, "beta": 92.51}, "sites": [["Lu", "2e", 0.0379, 0.25, 0.1181], ["Te", "2e", 0.7915, 0.25, 0.6449], ["O", "2e", 0.0777, 0.25, 0.4495], ["O", "4f", 0.038, 0.5666, 0.1767], ["F", "2e", 0.5353, 0.25, 0.1192]], "relaxed_in": "r²SCAN", "starting_structure": "a calculated one, made by putting other elements into a structure from the Materials Project or the Crystallography Open Database and relaxing it with the learned potential PET-OMat"}, "ground_state": {"method": "r²SCAN", "program": "our DFT code", "energy_above_hull_meV_per_atom": 18, "magnetic_order": "none"}, "run_times": {"this_property": ["Our DFT code, r²SCAN single point with Bader charges (12 atoms, 192 k-points): 20 s on 4 vCPUs (Intel Xeon)."]}}